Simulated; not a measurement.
{"material": "amorphous Si₃₉Y₃₆Al₂₅ oxynitride with 20% N", "nominal_atomic_percent": {"Al": 9.84, "N": 12.13, "O": 48.52, "Si": 15.35, "Y": 14.17}, "how_its_cells_were_made": "The learned potential PET-MAD-S 1.6 cooled 6 melts of about 100 atoms (starting temperature 3900 to 4400 K) at 85 to 96 K/ps, with its pressure corrected to DFT's, to 45% of their starting temperature, and then to 300 K in a few ps. VASP, in r²SCAN+rVV10 without spin, then relaxed each glass's atoms and volume at 0 K. Springs kept the hot anions from pairing. So fast a quench leaves more disorder than a real glass has, and the composition may really crystallise or unmix.", "cell": "Number 4 of 6. One cell's values scatter about the glass's.", "atoms_in_the_cell": {"Al": 9, "N": 12, "O": 50, "Si": 16, "Y": 15}, "structure": {"method": "A learned potential's quench, last relaxed in r²SCAN+rVV10 by our DFT code.", "cubic_cell_side_angstrom": 11.013, "positions_angstrom": {"Al": [[10.92, 9.32, 7.93], [4.91, 2.13, 9.58], [2.73, 4.32, 7.24], [7.47, 3.6, 3.47], [6.62, 9.35, 5.31], [5.36, 7.59, 9.5], [0.87, 5.26, 9.82], [6.13, 4.79, 8.54], [1.69, 2.71, 9.57]], "N": [[6.9, 1.87, 3.34], [6.36, 2.97, 8.73], [4.82, 5.87, 9.2], [2.38, 4.32, 9.0], [2.89, 4.11, 2.39], [2.37, 9.84, 3.76], [0.84, 8.5, 1.59], [0.35, 5.36, 2.07], [2.41, 5.87, 0.01], [9.22, 6.68, 3.18], [6.69, 6.46, 4.58], [4.85, 8.83, 5.08]], "O": [[10.52, 6.34, 10.29], [0.99, 0.1, 1.82], [6.96, 9.79, 1.14], [9.63, 0.36, 9.64], [4.41, 3.72, 10.67], [7.41, 10.92, 5.49], [5.01, 10.93, 3.56], [4.02, 3.17, 7.08], [5.77, 1.36, 10.93], [7.85, 4.94, 9.26], [0.17, 5.52, 7.95], [2.77, 6.6, 2.51], [4.53, 8.81, 2.35], [6.4, 5.51, 6.97], [7.86, 4.07, 5.17], [6.23, 4.41, 2.5], [9.28, 8.73, 8.29], [3.15, 1.64, 9.55], [2.86, 0.66, 6.57], [1.52, 3.83, 6.11], [7.03, 8.58, 6.83], [4.38, 8.62, 8.47], [5.1, 8.02, 0.15], [7.3, 10.54, 8.71], [2.82, 10.27, 10.97], [3.9, 5.62, 5.01], [8.47, 2.72, 10.63], [9.15, 0.95, 1.65], [9.03, 3.94, 2.59], [10.69, 9.92, 3.69], [0.93, 1.25, 10.68], [8.81, 2.77, 7.89], [4.96, 0.86, 8.04], [10.09, 1.5, 5.19], [6.69, 7.37, 2.12], [2.98, 1.61, 1.42], [5.36, 1.52, 5.69], [10.83, 9.78, 6.29], [10.6, 4.66, 4.56], [2.67, 6.15, 7.14], [0.51, 2.01, 8.33], [8.87, 6.29, 6.34], [0.72, 6.94, 5.64], [7.91, 8.79, 4.09], [0.46, 3.68, 10.54], [0.92, 10.48, 8.77], [4.23, 2.31, 3.53], [7.14, 7.83, 9.26], [1.53, 2.05, 3.76], [0.96, 7.95, 8.13]], "Si": [[4.05, 9.6, 3.83], [10.03, 5.14, 3.15], [3.58, 4.99, 10.01], [7.51, 5.56, 5.76], [2.73, 2.49, 2.85], [5.91, 8.65, 1.42], [7.63, 9.04, 8.26], [7.65, 7.26, 3.48], [1.13, 6.65, 7.19], [7.97, 3.28, 9.2], [5.49, 1.36, 4.06], [1.01, 9.73, 2.72], [4.14, 1.61, 6.8], [2.03, 5.37, 1.64], [0.08, 0.77, 9.29], [2.04, 0.48, 0.68]], "Y": [[4.87, 5.94, 3.19], [5.23, 2.78, 1.46], [1.79, 5.22, 4.46], [4.72, 7.08, 6.47], [7.8, 0.44, 10.99], [10.15, 2.73, 1.02], [1.06, 0.36, 5.18], [9.18, 6.48, 8.57], [10.03, 8.17, 5.06], [10.38, 3.33, 6.32], [8.78, 0.42, 3.75], [3.26, 10.47, 8.69], [10.25, 7.27, 1.17], [2.85, 8.12, 0.85], [7.17, 1.21, 7.22]]}}, "density": {"method": "The volume that VASP's r²SCAN+rVV10 gave after the learned potential's quench.", "known_error": "It was 4% from the measured density (root mean square) in 45 oxide glasses and dense films.", "g_per_cm3": 3.72}, "thermal_conductivity": {"method": "Calculated by the harmonic theory of Allen and Feldman, in r²SCAN+rVV10 without spin, by our plane-wave PAW DFT code. That relaxed the cell's atoms again at its volume, to 0.003 eV/Å, and found its force constants by perturbation theory, at 500 eV and Γ. They were interpolated to 4×4×4 wavevectors, with the long-ranged forces of the Born charges. A mode's diffusivity sums its couplings to the others by the heat flux, and we gave that sum's delta function a Gaussian's standard deviation of 1.3 meV, which is four spacings of the lower half of the modes. The modes have Bose–Einstein statistics, and the structure is frozen at every temperature. Anharmonicity, the long free paths of sound waves, any electrons' heat and a film's interfaces are left out.", "known_error": "It usually reads low, and it failed its check on films. For about 55 bulk oxide glasses at room temperature, it gave a median 0.8 of the measured value, and 0.65 to 1.1 for eight in ten. About a quarter of those were measured as diffusivities, which we multiplied by our own heat capacities. For 19 oxide and nitride films the median was 0.8 too, but that range was 0.5 to 1.6, and it predicted the changes between one laboratory's films no better than assuming none. In–Zn and In–Ga–Zn oxides read 0.45 to 0.75, and no oxide of Hf or Zr could be checked. Other temperatures are nearly unchecked, and the cold values can be much lower still, as Si₃N₄'s was at 100 K.", "at_300_k_w_per_m_k": 0.853, "along_x_y_and_z_at_300_k_w_per_m_k": [0.898, 0.837, 0.825], "by_temperature_w_per_m_k": {"100 K": 0.422, "150 K": 0.588, "200 K": 0.707, "250 K": 0.792, "300 K": 0.853, "400 K": 0.934, "500 K": 0.981, "600 K": 1.01}}, "dielectric_response": {"method": "Perturbation theory in r²SCAN+rVV10 by our DFT code, on a shifted 2×2×2 mesh, with the ions' part from the harmonic modes at Γ. One soft mode can dominate that part in a cell.", "known_error": "These weren't themselves checked against measurements. In 356 oxide cells both constants were a median 2% above those of a method in VASP, whose static constant erred by about 25% against measured oxides. That one was 1.6 to 1.8 times too high for five of nine films with much La or Zr, and only 0.4 to 0.6 of the four highest measured constants, those of Nb₂O₅, SrTa₂O₆, LaLuO₃ and a bismuth borate.", "electronic_dielectric_constant": 3.31, "static_dielectric_constant": 12.0, "mean_born_charges_e": {"Al": 2.73, "N": -2.37, "O": -2.04, "Si": 3.16, "Y": 3.68}}, "run_times": ["r²SCAN+rVV10 relaxation, perturbation theory with a field and Allen–Feldman sums in our DFT code (102 atoms): 479 s on 16 vCPUs (AMD EPYC)."]}